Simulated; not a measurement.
{"material": "amorphous Sr₀.₇Tb₀.₃O₁.₁₅ on 4H-SiC", "family": "amorphous insulators on GaN and silicon carbide", "design": {"channel": "4H-SiC", "host": "Sr", "guest": "Tb", "share": 0.3, "nitrogen": 0}, "what": "one cell of amorphous Sr₀.₇Tb₀.₃O₁.₁₅", "formula": "Sr32Tb14O53", "method": "Quenched from the melt with the learned potential PET-MAD, which also gave the vibrations, and relaxed with its cell in r²SCAN (our DFT code). The gap with vibrations is from one snapshot, so its difference from the gap at rest is noisy. A gap is at Γ. It passes over one filled level for every 20 anions, and up to as many empty ones that are spread over fewer than ten atoms. The optical permittivity is from r²SCAN in VASP.", "check_against_measurements": {"summary": "Barriers for holes were compared with 18 photoemission values from three groups, mostly of simple oxides on GaN. A change of insulator within one group's values was 0.63 eV off, against 1.03 eV for predicting no change, but among the metal oxides alone it was hardly better than predicting no change. Barriers for electrons failed the same check (1.6 eV off, no better than no change), and oxynitrides, the interface's own dipole and the other properties are unchecked.", "properties": {"barrier for holes": {"bar": "missed, with an error in a change of 0.63 eV, where 0.5 was allowed and predicting no change gives 1.03", "least_change_taken_as_resolved": "0.65 eV"}}, "failed": {"barrier for electrons": "an error in a change of 1.63 eV, against a bar of 0.50 and 1.60 for predicting no change"}}, "known_limit": "Against 12 measured cases on GaN and SiC, ten of this method's conduction edges were within about 0.8 eV, as often high as low. MgO's was about 3 eV too low, and that of an oxide of Al and Ti 1.5 eV too high. So a change in the barrier for electrons between insulators was no better than predicting none. Where our DFT code holds a lanthanide's 4f shell in the core, it uses pslibrary's PAW files with an added f projector. That projector was set by agreement with VASP, so a repeat in VASP isn't wholly independent.", "caveats": ["The learned potential treated Tb as Y. DFT has Tb with its 4f shell in the core, so the edges leave out any 4f levels.", "By our own rule, a cell is partly crystallised if its cations' strongest Bragg peak is over half a perfect crystal's. Glassy ones have 0.15 to 0.4 of it, and some lie between.", "The hybrid's gaps of these glasses can miss those of real films by about 2 eV either way. Silica's is 9.9 eV against a measured 8.9 (Afanas'ev and Stesmans, 2000), and MgO's barriers on GaN are 2.3 eV for holes and 0.1 for electrons, against a measured 1.2 and 2.8 (Supardan and colleagues, 2019)."], "quench_ps": 13.8, "partly_crystallised": false, "gap_ev": {"r2scan": 2.97, "hse06": 3.909, "dielectric_dependent_pbe0": 4.969, "dielectric_dependent_pbe0_with_vibrations": 4.648}, "cations": {"Sr": {"anions_around": 5.281, "median_bond_angstrom": 2.511}, "Tb": {"anions_around": 5.643, "median_bond_angstrom": 2.292}}, "largest_force_left_ev_angstrom": 0.037, "structure_from_learned_potential": {"lattice_angstrom": [[12.269, 0.0, 0.0], [0.0, 12.269, 0.0], [0.0, 0.0, 12.269]], "sites_fractional": [["Tb", 0.1559, 0.2873, 0.6559], ["Tb", 0.978, 0.3403, 0.8687], ["O", 0.5841, 0.247, 0.8566], ["Sr", 0.4055, 0.2402, 0.394], ["Sr", 0.9332, 0.0721, 0.2517], ["O", 0.6529, 0.5726, 0.966], ["Sr", 0.6422, 0.2814, 0.524], ["Sr", 0.7723, 0.0101, 0.4755], ["O", 0.3501, 0.4214, 0.0403], ["O", 0.1161, 0.4488, 0.2758], ["Sr", 0.53, 0.5884, 0.8134], ["O", 0.0157, 0.6885, 0.6514], ["Tb", 0.9388, 0.4441, 0.3717], ["Sr", 0.748, 0.5515, 0.6332], ["O", 0.1092, 0.4456, 0.7539], ["O", 0.7668, 0.6868, 0.4582], ["O", 0.602, 0.1762, 0.3671], ["Tb", 0.0841, 0.5403, 0.5934], ["O", 0.1217, 0.8148, 0.4357], ["O", 0.3439, 0.9537, 0.8506], ["Sr", 0.6584, 0.5415, 0.3595], ["Sr", 0.1243, 0.2517, 0.3661], ["Tb", 0.6289, 0.7768, 0.5181], ["O", 0.1136, 0.3512, 0.976], ["O", 0.2607, 0.8906, 0.0993], ["O", 0.852, 0.883, 0.5991], ["O", 0.8984, 0.8968, 0.3548], ["O", 0.85, 0.4157, 0.7451], ["Sr", 0.5083, 0.5321, 0.0951], ["O", 0.7977, 0.4082, 0.4864], ["Sr", 0.4483, 0.9366, 0.009], ["O", 0.8165, 0.719, 0.8457], ["Sr", 0.2756, 0.7047, 0.0265], ["O", 0.1403, 0.9701, 0.6983], ["Sr", 0.464, 0.3218, 0.7249], ["Sr", 0.6507, 0.095, 0.7508], ["Sr", 0.4819, 0.2616, 0.0265], ["Tb", 0.5782, 0.0362, 0.2436], ["Tb", 0.7525, 0.8441, 0.7509], ["Sr", 0.4737, 0.8481, 0.7512], ["O", 0.2368, 0.1927, 0.5293], ["O", 0.5184, 0.6746, 0.4346], ["Sr", 0.7329, 0.2783, 0.2329], ["Sr", 0.1913, 0.7912, 0.6328], ["Sr", 0.9951, 0.3707, 0.124], ["Sr", 0.8191, 0.0728, 0.0054], ["O", 0.4705, 0.0965, 0.1176], ["O", 0.5846, 0.8714, 0.1444], ["O", 0.9355, 0.2678, 0.2944], ["O", 0.2809, 0.2616, 0.2486], ["O", 0.4662, 0.7196, 0.9581], ["O", 0.2802, 0.2631, 0.7836], ["O", 0.1054, 0.7487, 0.9271], ["O", 0.9849, 0.9779, 0.0842], ["O", 0.9043, 0.4866, 0.9831], ["O", 0.8478, 0.9731, 0.8376], ["Sr", 0.4641, 0.7566, 0.2669], ["Sr", 0.9596, 0.0303, 0.6939], ["O", 0.3168, 0.6261, 0.2043], ["O", 0.6211, 0.8974, 0.8784], ["Sr", 0.2162, 0.9936, 0.463], ["O", 0.1246, 0.0546, 0.3039], ["O", 0.6186, 0.7102, 0.6844], ["O", 0.5782, 0.4477, 0.6166], ["Tb", 0.2524, 0.4096, 0.8831], ["Tb", 0.2906, 0.4342, 0.2165], ["Tb", 0.641, 0.7623, 0.0024], ["O", 0.6143, 0.9136, 0.3905], ["Tb", 0.4957, 0.0098, 0.5057], ["Tb", 0.7847, 0.5657, 0.0911], ["O", 0.0407, 0.3666, 0.5269], ["O", 0.5003, 0.1586, 0.6084], ["O", 0.7429, 0.0824, 0.1914], ["O", 0.8066, 0.7407, 0.0881], ["O", 0.37, 0.917, 0.5871], ["O", 0.8701, 0.2536, 0.9801], ["O", 0.0084, 0.2242, 0.7234], ["Sr", 0.1778, 0.6362, 0.3582], ["Sr", 0.4187, 0.5366, 0.5254], ["O", 0.6277, 0.6433, 0.2], ["O", 0.6188, 0.938, 0.6244], ["Tb", 0.8879, 0.3078, 0.6128], ["O", 0.4177, 0.4336, 0.352], ["Sr", 0.9812, 0.614, 0.8395], ["O", 0.2349, 0.6024, 0.5415], ["Sr", 0.09, 0.88, 0.2275], ["Sr", 0.7224, 0.3754, 0.9193], ["Sr", 0.9279, 0.8297, 0.9702], ["Sr", 0.1639, 0.9367, 0.9188], ["O", 0.8242, 0.4777, 0.2414], ["O", 0.3726, 0.4918, 0.7785], ["O", 0.626, 0.3706, 0.0983], ["O", 0.7851, 0.1631, 0.6067], ["Sr", 0.7481, 0.8085, 0.2593], ["Tb", 0.9418, 0.769, 0.4872], ["O", 0.3976, 0.0324, 0.3543], ["Sr", 0.3078, 0.0739, 0.7083], ["Sr", 0.2862, 0.0768, 0.1899], ["O", 0.9999, 0.5963, 0.4398]]}, "structure_after_r2scan": {"lattice_angstrom": [[12.229, -0.121, 0.362], [-0.121, 12.405, 0.031], [0.362, 0.031, 12.16]], "sites_fractional": [["Tb", 0.1588, 0.2912, 0.65], ["Tb", 0.9783, 0.3407, 0.8738], ["O", 0.582, 0.257, 0.8571], ["Sr", 0.4009, 0.2433, 0.3926], ["Sr", 0.943, 0.0723, 0.2397], ["O", 0.6568, 0.5701, 0.9651], ["Sr", 0.651, 0.2759, 0.5166], ["Sr", 0.7801, 0.0065, 0.4726], ["O", 0.3514, 0.4301, 0.0279], ["O", 0.1121, 0.4432, 0.2684], ["Sr", 0.5303, 0.5899, 0.818], ["O", 0.9824, 0.6812, 0.6565], ["Tb", 0.9414, 0.4395, 0.3726], ["Sr", 0.7501, 0.5539, 0.6254], ["O", 0.1076, 0.4452, 0.7571], ["O", 0.7635, 0.6881, 0.4568], ["O", 0.5986, 0.1785, 0.3614], ["Tb", 0.0683, 0.5395, 0.6], ["O", 0.1197, 0.8089, 0.4173], ["O", 0.3567, 0.9714, 0.8551], ["Sr", 0.6543, 0.5378, 0.3729], ["Sr", 0.1277, 0.2448, 0.3633], ["Tb", 0.6207, 0.7754, 0.5153], ["O", 0.1128, 0.3444, 0.9754], ["O", 0.261, 0.8852, 0.0997], ["O", 0.8697, 0.8922, 0.592], ["O", 0.9027, 0.892, 0.343], ["O", 0.8528, 0.428, 0.7499], ["Sr", 0.5036, 0.5381, 0.095], ["O", 0.8057, 0.4084, 0.4988], ["Sr", 0.4597, 0.9329, 0.0075], ["O", 0.7976, 0.7349, 0.856], ["Sr", 0.277, 0.7062, 0.0249], ["O", 0.1405, 0.9686, 0.7177], ["Sr", 0.4714, 0.3266, 0.7207], ["Sr", 0.6402, 0.0966, 0.754], ["Sr", 0.4711, 0.2645, 0.0372], ["Tb", 0.5828, 0.0318, 0.2406], ["Tb", 0.7537, 0.8528, 0.7403], ["Sr", 0.471, 0.8514, 0.7502], ["O", 0.2317, 0.1816, 0.5267], ["O", 0.5087, 0.672, 0.4383], ["Sr", 0.7369, 0.2729, 0.2197], ["Sr", 0.1611, 0.7798, 0.691], ["Sr", 0.9922, 0.3712, 0.1264], ["Sr", 0.8228, 0.0699, 0.0017], ["O", 0.4824, 0.0915, 0.113], ["O", 0.5962, 0.8689, 0.1381], ["O", 0.9386, 0.2621, 0.2968], ["O", 0.2966, 0.2571, 0.2315], ["O", 0.4706, 0.7203, 0.9561], ["O", 0.2827, 0.2718, 0.7746], ["O", 0.1166, 0.7558, 0.8966], ["O", 0.9952, 0.9801, 0.0684], ["O", 0.9006, 0.4815, 0.9893], ["O", 0.8507, 0.9739, 0.8324], ["Sr", 0.4704, 0.7524, 0.266], ["Sr", 0.9678, 0.0368, 0.6888], ["O", 0.3263, 0.6232, 0.1992], ["O", 0.6206, 0.9029, 0.87], ["Sr", 0.2207, 0.977, 0.468], ["O", 0.1273, 0.052, 0.3095], ["O", 0.619, 0.7114, 0.6852], ["O", 0.5789, 0.4475, 0.5857], ["Tb", 0.2518, 0.4153, 0.8753], ["Tb", 0.2833, 0.4333, 0.2152], ["Tb", 0.656, 0.7602, 0.9876], ["O", 0.6184, 0.9123, 0.3868], ["Tb", 0.5021, 0.0154, 0.5032], ["Tb", 0.776, 0.5625, 0.1031], ["O", 0.0435, 0.3641, 0.5261], ["O", 0.5033, 0.1603, 0.6121], ["O", 0.7532, 0.0763, 0.1926], ["O", 0.8202, 0.7328, 0.0839], ["O", 0.3755, 0.924, 0.5915], ["O", 0.8616, 0.2543, 0.9948], ["O", 0.0086, 0.2269, 0.7277], ["Sr", 0.1924, 0.6323, 0.3706], ["Sr", 0.4015, 0.5395, 0.5463], ["O", 0.629, 0.6366, 0.2074], ["O", 0.6247, 0.9396, 0.6191], ["Tb", 0.8877, 0.3086, 0.6212], ["O", 0.3576, 0.4341, 0.3788], ["Sr", 0.9424, 0.6076, 0.8437], ["O", 0.2196, 0.6174, 0.565], ["Sr", 0.0877, 0.8763, 0.2331], ["Sr", 0.7194, 0.3759, 0.9273], ["Sr", 0.9373, 0.8346, 0.9557], ["Sr", 0.1717, 0.9512, 0.9301], ["O", 0.8204, 0.4691, 0.2486], ["O", 0.3769, 0.4984, 0.7601], ["O", 0.617, 0.3757, 0.1089], ["O", 0.786, 0.1624, 0.6068], ["Sr", 0.7517, 0.8096, 0.2518], ["Tb", 0.9434, 0.7665, 0.479], ["O", 0.4014, 0.0265, 0.3544], ["Sr", 0.3088, 0.0792, 0.7077], ["Sr", 0.2966, 0.0664, 0.1952], ["O", 0.0027, 0.5926, 0.4392]]}, "run_times": ["r²SCAN and HSE06 on the channel's crystal in our DFT code (8 atoms): 8 s on 16 vCPUs (Intel Xeon).", "melt, quench and vibrations of the glass with PET-MAD, 6 runs (99 atoms): 1,376 to 3,976 s each on 4 vCPUs (AMD EPYC).", "r²SCAN relaxation of the glass in our DFT code, 6 runs (99 atoms): 229 to 599 s each on 16 vCPUs (Intel Xeon).", "levels of the glass in our DFT code, once with HSE06 and twice with dielectric-dependent PBE0, 6 runs (99 atoms): 344 to 666 s each on 16 vCPUs (Intel Xeon).", "melt and quench of the insulator on the channel with PET-MAD, 10 runs (266 atoms): 1,150 to 1,817 s each on 16 vCPUs (AMD EPYC).", "r²SCAN relaxation of the stack in our DFT code, 10 runs (362 atoms): 271 to 878 s each on 16 vCPUs (Intel Xeon)."]}